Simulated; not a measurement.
{"formula": "FrK2TaPo4", "space_group": "I-42m", "property": "electric field gradients and quadrupole couplings", "method": {"name": "r²SCAN+rVV10", "program": "dft", "known_error": "In our tests on 74 crystals, 83 quadrupole couplings of various elements lay typically 10% from the measured ones, and within 25% four times in five, though small ones can be far off."}, "notes": ["The gradients are for atoms at rest. Vzz is the tensor's principal value of largest size. A coupling is the size of eQVzz/h, for the isotope's tabulated quadrupole moment Q (Stone, IAEA, INDC(NDS)-0833, 2021).", "Spin–orbit coupling is left out, which can move the gradients at and beside Ta and Po. In our tests it moved some heavy elements' by next to nothing, and Bi's in Bi₂Se₃ by over half.", "We haven't compared a gradient at Fr and Po with measurement, so the known error doesn't cover it.", "The remaining notes are on the crystal's structure and ground state.", "One compound that might be among its lowest competing phases, Ta₂₁Po₁₃ (structure by analogy, space group P6mm, with 136 atoms in its primitive cell), went uncalculated, so the energy above the hull may be too low.", "Nearly all the compounds of Fr and Po from which the hull is built are copies of like elements' compounds, so a missing competing phase is likelier than usual.", "The ground state's two gaps alone don't show whether spin–orbit coupling has inverted the bands.", "Without spin–orbit coupling, the gap in r²SCAN+rVV10 of a compound of Pb, Bi or Po can be far wider than the real one, as it is in PbTe and Bi₂Te₃.", "With spin–orbit coupling a gap in r²SCAN+rVV10 is usually too narrow, unless the bands are inverted, so it needn't be nearer the real one than the gap without."], "values": {"sites": {"Fr": {"Vzz_1e21_V_per_m2": -17.4, "asymmetry": 0.0}, "K": {"Vzz_1e21_V_per_m2": -2.03, "asymmetry": 0.32, "Vzz_axis": "at right angles to c", "isotope": "39K", "quadrupole_coupling_size_MHz": 2.96, "highest_NQR_line_MHz": 1.51}, "Ta": {"Vzz_1e21_V_per_m2": -0.36, "asymmetry": 0.0, "isotope": "181Ta", "quadrupole_coupling_size_MHz": 27.6, "highest_NQR_line_MHz": 5.92}, "Po": {"Vzz_1e21_V_per_m2": 8.93, "asymmetry": 0.03}}}, "structure": {"cell": {"a": 8.624, "c": 9.443}, "sites": [["Fr", "2a", 0, 0, 0], ["K", "4c", 0, 0.5, 0], ["Ta", "2b", 0, 0, 0.5], ["Po", "8i", 0.1815, 0.1815, 0.3342]], "relaxed_in": "r²SCAN+rVV10", "starting_structure": "a guess, made by putting other elements into another crystal's structure, with its cell estimated from like compounds, by learned potentials and a fit to DFT's volumes"}, "ground_state": {"method": "r²SCAN+rVV10", "program": "dft", "energy_above_hull_meV_per_atom": 27, "magnetic_order": "none"}, "run_times": {"this_property": ["r²SCAN+rVV10 single point with electric field gradients (8 atoms, 5×5×5 k-mesh): 38 s on 4 vCPUs (Intel Xeon)."]}}